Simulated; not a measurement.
{"formula": "Rb3AmV2O8", "space_group": "P-3m1", "property": "relaxed structure and formation energy", "method": {"name": "r²SCAN", "program": "dft", "known_error": "On compounds of Pa to Cm in our tests, with or without rVV10, it missed over 50 measured formation enthalpies by 0.07 to 0.08 eV per atom and 147 volumes by 2.2% on average."}, "notes": ["DFT took every step of the relaxation. No distortion of lower symmetry was looked for, except any that an order of spins or orbitals brings, so the crystal may be unstable against one.", "The values with spin–orbit coupling rest on a further run, with no atom moved and the spins started along c. All the others leave it out. With Pa to Cm we haven't tested the coupling's effect on the formation energy against measurement, and it can differ much between functionals and between programs.", "The hull is built from a list of measured and predicted phases of these elements, in the same method. Most of those were relaxed by a learned potential and then loosely by DFT, which in a few left the potential's cell as it was.", "In our tests the cohesive energies of 22 transition metals missed by 0.4 eV per atom on average, and a compound carries its elements' errors in proportion.", "In our tests the cohesive energies of Th to Cm missed by up to 1 eV per atom.", "The density takes Am's mass number as 243.", "A label such as Rb1 counts that element's sites, in the structure's order.", "The formation energy is relative to bcc Rb, distorted double hcp Am (antiferromagnetic in r²SCAN, unlike the real metal), bcc V and O₂ molecules.", "Our list of phases has no other structure of this formula, so none was compared.", "Nearly all the compounds of Am from which the hull is built are copies of like elements' compounds, so a missing competing phase is likelier than usual.", "A partly filled 5f shell has several states in r²SCAN, and a calculation can end in one that is up to 0.1 eV per atom above the lowest, with another gap and another ranking of the magnetic orders. In our tests against measurement, r²SCAN bound trivalent americium too weakly, by about 0.8 eV for each Am atom, and tetravalent by 0.4. So it can make americium divalent where it really isn't.", "The moments on americium are the spins alone, without the orbital moment. In trivalent americium, the usual kind, the orbital moment cancels the spin, so americium may really have no moment.", "Americium has no stable isotope, so this crystal is radioactive.", "Its two gaps alone don't show whether spin–orbit coupling has inverted the bands.", "With spin–orbit coupling a gap in r²SCAN is usually too narrow, unless the bands are inverted, so it needn't be nearer the real one than the gap without.", "r²SCAN can choose the wrong magnetic order, or give one to a crystal that really has none."], "caution": "Some of these results are doubtful; see the notes after them.", "values": {"formation_energy_eV_per_atom": -2.664, "energy_above_hull_meV_per_atom": 0, "cohesive_energy_eV_per_atom": 5.28, "band_gap_eV": 0.62, "gap_is_direct": false, "least_direct_gap_eV": 0.7, "density_g_per_cm3": 4.78, "volume_Å3_per_atom": 18.09, "magnetic_order": "ferromagnetic", "kind_of_order_is_decided_in_this_method": false, "net_moment_μB_per_formula_unit": 6.0, "formation_energy_with_spin_orbit_eV_per_atom": -2.677, "band_gap_with_spin_orbit_eV": 0.38, "dimensions_of_bonding": 3, "is_polar": false, "nearest_neighbours_Å": {"V–O": 1.65, "Am–O": 2.33, "Rb–O": 2.72}, "neighbours": {"Rb1": "12 O (6 at 3.19 and 6 at 3.54 Å)", "Rb2": "10 O (1 at 2.72, 6 at 3.06 and 3 at 3.33 Å)", "Am": "6 O at 2.33 Å [AmO₆ octahedron]", "V": "4 O (1 at 1.65 and 3 at 1.74 Å) [VO₄ tetrahedron]", "O1": "1 V at 1.65 Å and 4 Rb (1 at 2.72 and 3 at 3.54 Å)", "O2": "1 V at 1.74 Å, 1 Am at 2.33 Å and 4 Rb (2 at 3.06, 1 at 3.19 and 1 at 3.33 Å)"}, "shortest_distances_of_other_pairs_Å": {"Rb–V": 3.5, "Rb–Am": 3.84}, "lowest_mixture_of_other_formulas": [{"formula": "Rb4V2O7", "space_group": "C2/m", "share_of_atoms": 0.696, "formation_energy_eV_per_atom": -2.46, "structure_is_by_analogy": true}, {"formula": "AmVO4", "space_group": "Fddd", "share_of_atoms": 0.168, "formation_energy_eV_per_atom": -3.009, "structure_is_by_analogy": true}, {"formula": "Am7O12", "space_group": "R-3", "share_of_atoms": 0.097, "formation_energy_eV_per_atom": -3.207, "structure_is_by_analogy": true}, {"formula": "AmVO3", "space_group": "Pnma", "share_of_atoms": 0.038, "formation_energy_eV_per_atom": -3.006, "structure_is_by_analogy": true}], "energy_above_that_mixture_meV_per_atom": -19}, "structure": {"cell": {"a": 6.099, "c": 7.861}, "sites": [["Rb", "1a", 0, 0, 0], ["Rb", "2d", "1/3", "2/3", 0.3046], ["Am", "1b", 0, 0, 0.5], ["V", "2d", "1/3", "2/3", 0.7494], ["O", "2d", "1/3", "2/3", 0.959], ["O", "6i", 0.1787, 0.8213, 0.6734]], "relaxed_in": "r²SCAN", "before_relaxation": {"source": "a guess, made by putting other elements into another crystal's structure, with its cell estimated from like compounds, by learned potentials and a fit to DFT's volumes", "space_group": "P-3m1", "cell": {"a": 6.124, "c": 7.966}, "sites": [["Rb", "1a", 0, 0, 0], ["Rb", "2d", "1/3", "2/3", 0.3035], ["Am", "1b", 0, 0, 0.5], ["V", "2d", "1/3", "2/3", 0.7534], ["O", "2d", "1/3", "2/3", 0.9622], ["O", "6i", 0.1786, 0.8214, 0.678]]}}, "notes_on_the_results": {"notes": ["Through its 6 O, Am shares corners with 6 V. Through its 4 O, V shares corners with 3 Am. That count leaves out Rb.", "The relaxed crystal is itself among the listed phases, one built by analogy with a form of Rb₃HoV₂O₈.", "The magnetic order is undecided, since the lowest states are too close to rank with confidence.", "The band gap is indirect, from M to Γ. Both edges of the gap belong to the majority spin. The least direct gap within one spin lies at M. r²SCAN puts the filled 5f levels of americium too high and the empty ones too low, so the real gap may be much wider than r²SCAN's, as it was by 1.5 to 2 eV in our tests of three dioxides."]}, "run_times": {"relaxation_and_ground_state": ["r²SCAN single point, 4 runs (14 atoms, spin-polarised): from 32 s (36 k-points) to 67 s (144 k-points) on 4 vCPUs (Intel Xeon), summing to 3.1 min.", "r²SCAN single point, 9 runs (spin-polarised): from 17 s (28 atoms, 50 k-points, light settings) to 11 min (56 atoms, 48 k-points, light settings) on 16 vCPUs, summing to 19 min.", "r²SCAN relaxation, 2 runs (spin-polarised): 29 s (14 atoms, 100 k-points, 6 steps) and 3.1 min (28 atoms, 45 k-points, 5 steps) on 16 vCPUs.", "r²SCAN single point with band energies, 2 runs (14 atoms, 288 k-points, spin-polarised): 30 s (bands at 48 k-points) and 36 s (bands at 84 k-points) on 16 vCPUs (Intel Xeon).", "r²SCAN single point with band energies (14 atoms, 4×4×4 k-mesh, bands at 13 k-points, spin-polarised): 55 s on 4 vCPUs (Intel Xeon).", "r²SCAN+SOC single point with band energies, 2 runs (14 atoms, 4×4×4 k-mesh): 36 s (bands at 13 k-points) and 4.6 min (with a search for the band edges over many further k-points) on 16 vCPUs.", "Together these used 8.0 vCPU-hours."]}}